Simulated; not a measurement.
{"formula": "Y3Cu2Au4", "space_group": "C2/m", "property": "plasma frequency and Fermi velocity", "method": {"name": "r²SCAN", "program": "The DFT code and BoltzTraP2 26.3.1", "known_error": "In our tests on 28 metals, its plasma frequencies missed the measured ones by 13% in the median and were mostly too high, most of all in the magnets Fe and FeSn, at 1.7 and 2.6 times the measured."}, "notes": ["BoltzTraP2 interpolated the bands from 2378 irreducible k-points. The sums over the Fermi surface are at 300 K, without spin–orbit coupling. The plasma frequency is Drude's, unscreened. All electrons are taken to have one mean free path λ, which isn't calculated. Correlations that make electrons heavier are left out."], "structure": {"cell": {"a": 10.571, "b": 4.47, "c": 8.6, "beta": 114.53}, "sites": [["Y", "2a", 0, 0, 0], ["Y", "4i", 0.3332, 0, 0.3342], ["Cu", "4i", 0.3906, 0, 0.7178], ["Au", "4i", 0.0605, 0, 0.3845], ["Au", "4i", 0.2857, 0, 0.9337]], "relaxed_in": "r²SCAN", "starting_structure": "a calculated one from the Alexandria database"}, "values": {"plasma_frequency_eV": 4.97, "rms_fermi_velocity_1e5_m_per_s": 5.97, "resistivity_times_mean_free_path_1e-16_ohm_m2": 12.7, "lowest_plasma_frequency_eV": 3.72, "highest_plasma_frequency_eV": 5.57, "resistivity_times_mean_free_path_along_best_axis_1e-16_ohm_m2": 10.4, "resistivity_times_mean_free_path_along_worst_axis_1e-16_ohm_m2": 21.0}, "ground_state": {"method": "r²SCAN", "program": "dft", "energy_above_hull_meV_per_atom": 56, "magnetic_order": "none"}, "notes_on_the_results": {"notes": ["The plasma frequency is 5.57 eV along b, 5.40 at 13° from [10−1] and 3.72 along [101], with a root mean square of 4.97. On their own k-mesh, these sums have 0.54 states per eV and atom at the Fermi level.", "The resistivity times λ is 10.4 × 10⁻¹⁶ Ω m² along b, 10.9 at 13° from [10−1] and 21.0 along [101], with a harmonic mean of 12.7."]}, "run_times": {"this_property": ["r²SCAN single point with band energies, 9 runs (9 atoms, 240 k-points): from 13 s (bands at 124 k-points) to 37 s (bands at 320 k-points) on 16 vCPUs, summing to 4.0 min.", "BoltzTraP2, band interpolation and Boltzmann transport, 4 runs (9 atoms, 7 bands): from 6 s (124 irreducible k-points) to 32 s (2,378 irreducible k-points) on 4 vCPUs (AMD EPYC), summing to 55 s.", "Together these used 67 vCPU-minutes."]}}